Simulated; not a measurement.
{"formula": "BaCu2Ga3", "space_group": "Cmcm", "property": "Bader charges", "method": {"name": "r²SCAN, with Bader's analysis of the density", "program": "our DFT code", "known_error": "In our tests on over 100 crystals, our DFT code's and VASP's mean charges of an element differed by 0.01 e in the median, and by about 0.3 e at most, in perchlorates, where our DFT code's match a calculation with all the electrons."}, "notes": ["A Bader charge is not an oxidation state: in a salt it's usually smaller, and in an alloy it also counts how the atoms share the space.", "Our own script averages the atoms' charges, and gives any maximum of the density on a bond between two like atoms of a non-metal or metalloid to those atoms.", "Electrons between the atoms, as in an electride, count as an atom's unless the density has a maximum there."], "values": {"mean_charges_e": {"Ba": 1.14, "Cu": -0.27, "Ga": -0.2}, "mean_basin_volumes_Å3": {"Ba": 25.7, "Cu": 15.0, "Ga": 18.7}}, "structure": {"cell": {"a": 10.749, "b": 8.107, "c": 5.135}, "sites": [["Ba", "4c", 0, 0.1537, 0.25], ["Cu", "8e", 0.2982, 0, 0], ["Ga", "4c", 0, 0.5769, 0.25], ["Ga", "8g", 0.1974, 0.7735, 0.25]], "relaxed_in": "r²SCAN", "starting_structure": "a calculated one from the Open Quantum Materials Database"}, "ground_state": {"method": "r²SCAN", "program": "our DFT code", "energy_above_hull_meV_per_atom": 0, "magnetic_order": "none"}, "run_times": {"this_property": ["Our DFT code, r²SCAN single point with Bader charges (12 atoms, 420 k-points): 14 s on 16 vCPUs (AMD EPYC)."]}}